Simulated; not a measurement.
{"formula": "YO2", "space_group": "P-1", "property": "electric field gradients and quadrupole couplings", "method": {"name": "r²SCAN", "program": "dft", "known_error": "In our tests on 74 crystals, none a known magnet or with a U, 83 quadrupole couplings lay typically 10% from the measured ones, but small ones can be far off, and in four salts with nearly degenerate d orbitals Fe's Mössbauer splittings were mostly 1.6 to 3 times too large."}, "notes": ["The gradients are for atoms at rest. Vzz is the tensor's principal value of largest size. A coupling is the size of eQVzz/h, for the isotope's tabulated quadrupole moment Q (Stone, IAEA, INDC(NDS)-0833, 2021). A site's number counts its element's sites in the structure's order.", "The gradients are those of the magnetic state, whose order, uneven filling of the orbitals or slight distortion can give a site a gradient or an asymmetry that the structure's symmetry forbids. Where it makes a site's atoms differ, the largest is given. An NQR line leaves out the hyperfine field of that order, which would split it.", "The remaining notes are on the crystal's structure and ground state.", "Where the moments lie on non-metals, the gap in r²SCAN can be far narrower than a hybrid functional's.", "r²SCAN can choose the wrong magnetic order, or give one to a crystal that really has none."], "caution": "Some of these results are doubtful; see the notes after them.", "values": {"sites": {"Y1": {"Vzz_1e21_V_per_m2": 15.4, "asymmetry": 0.27}, "Y2": {"Vzz_1e21_V_per_m2": -7.67, "asymmetry": 0.54}, "O1": {"Vzz_1e21_V_per_m2": 22.8, "asymmetry": 0.91, "Vzz_axis": "towards a neighbouring O", "isotope": "17O", "quadrupole_coupling_size_MHz": 14.1, "highest_NQR_line_MHz": 3.78}, "O2": {"Vzz_1e21_V_per_m2": 1.35, "asymmetry": 0.5, "Vzz_axis": "at 74° to its shortest bond (to Y)", "isotope": "17O", "quadrupole_coupling_size_MHz": 0.839, "highest_NQR_line_MHz": 0.241}, "O3": {"Vzz_1e21_V_per_m2": 1.88, "asymmetry": 0.27, "Vzz_axis": "at 82° to its shortest bond (to Y)", "isotope": "17O", "quadrupole_coupling_size_MHz": 1.16, "highest_NQR_line_MHz": 0.344}}}, "structure": {"cell": {"a": 3.718, "b": 5.601, "c": 6.576, "alpha": 112.44, "beta": 104.65, "gamma": 90.51}, "sites": [["Y", "1a", 0, 0, 0], ["Y", "2i", 0.3454, 0.4235, 0.7033], ["O", "2i", 0.1427, 0.9625, 0.4551], ["O", "2i", 0.1638, 0.376, 0.3205], ["O", "2i", 0.4921, 0.2261, 0.9476]], "relaxed_in": "r²SCAN", "starting_structure": "a calculated one from the Alexandria database"}, "ground_state": {"method": "r²SCAN", "program": "dft", "energy_above_hull_meV_per_atom": 72, "magnetic_order": "ferromagnetic", "kind_of_order_is_decided_in_this_method": false}, "notes_on_the_results": {"notes": ["By Löwdin's projections, O1's p orbital along the axis of Vzz holds 1.10 electrons, and the two across it 1.66 each on average; O2's p orbital along the axis of Vzz holds 1.66 electrons, and the two across it 1.68 each on average; O3's p orbital along the axis of Vzz holds 1.66 electrons, and the two across it 1.69 each on average. These counts move charge from anions to cations, so they compare only between sites with like neighbours, and to about 0.03 electron. In our tests such counts followed large changes of a gradient, but not always those of about 10%.", "Where the asymmetry is near 1, Vzz's sign and axis say little.", "The remaining notes are on the crystal's structure and ground state.", "Another structure of this formula, one built by analogy with a form of NdO₂, in space group C2/m, lies 71 meV per atom below the crystal.", "The magnetic order is undecided, since the lowest states are too close to rank with confidence.", "The gap depends on the order: in r²SCAN and on the same k-points, another state, with opposed spins and no net moment, has a gap that is 0.13 eV wider."]}, "run_times": {"this_property": ["r²SCAN single point with electric field gradients (9 atoms, 360 k-points, spin-polarised): 19 s on 16 vCPUs (AMD EPYC).", "r²SCAN single point (9 atoms, 360 k-points, spin-polarised): 23 s on 16 vCPUs (AMD EPYC).", "Together these used 11 vCPU-minutes."]}}